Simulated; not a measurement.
{"formula": "Hf2ZrPtAu2Al3", "space_group": "Amm2", "property": "electric field gradients and quadrupole couplings", "method": {"name": "r²SCAN", "program": "dft", "known_error": "These runs use's own PAW data, which differ from the ground state's."}, "notes": ["The gradients are for atoms at rest. Vzz is the tensor's principal value of largest size. A coupling is the size of eQVzz/h, for the isotope's tabulated quadrupole moment Q (Stone, IAEA, INDC(NDS)-0833, 2021). A site's number counts its element's sites in the structure's order.", "Spin–orbit coupling is left out, which can move the gradients at and beside Hf, Pt and Au. In our tests it moved some heavy elements' by next to nothing, and Bi's in Bi₂Se₃ by over half.", "We haven't compared a gradient at Pt with measurement, so the known error doesn't cover it."], "caution": "Some of these results are doubtful; see the notes after them.", "structure": {"cell": {"a": 4.102, "b": 11.735, "c": 6.722}, "sites": [["Hf", "4d", 0, 0.2062, 0], ["Zr", "2a", 0, 0, 0.3793], ["Pt", "2a", 0, 0, 0.7984], ["Au", "4e", 0.5, 0.1686, 0.2924], ["Al", "2b", 0.5, 0, 0.0384], ["Al", "4e", 0.5, 0.1211, 0.6711]], "relaxed_in": "r²SCAN", "starting_structure": "a calculated one from the Open Quantum Materials Database"}, "values": {"sites": {"Hf": {"Vzz_1e21_V_per_m2": -14.3, "asymmetry": 0.79, "isotope": "177Hf", "quadrupole_coupling_size_MHz": 1165, "highest_NQR_line_MHz": 233}, "Zr": {"Vzz_1e21_V_per_m2": -6.14, "asymmetry": 0.93, "isotope": "91Zr", "quadrupole_coupling_size_MHz": 26.1, "highest_NQR_line_MHz": 6.99}, "Pt": {"Vzz_1e21_V_per_m2": -9.49, "asymmetry": 0.07}, "Au": {"Vzz_1e21_V_per_m2": -16.2, "asymmetry": 0.12, "Vzz_axis": "along a", "isotope": "197Au", "quadrupole_coupling_size_MHz": 214, "highest_NQR_line_MHz": 107}, "Al1": {"Vzz_1e21_V_per_m2": -0.69, "asymmetry": 0.98, "isotope": "27Al", "quadrupole_coupling_size_MHz": 2.44, "highest_NQR_line_MHz": 0.648}, "Al2": {"Vzz_1e21_V_per_m2": 0.7, "asymmetry": 0.22, "isotope": "27Al", "quadrupole_coupling_size_MHz": 2.5, "highest_NQR_line_MHz": 0.742}}}, "ground_state": {"method": "r²SCAN", "program": "dft", "energy_above_hull_meV_per_atom": 0, "magnetic_order": "none"}, "notes_on_the_results": {"notes": ["By Löwdin's projections in the DFT code, Au's d orbitals hold 9.43 electrons, and dxy + dx²−y² − (dxz + dyz)/2 − dz² is +0.01, with z along the axis of Vzz. These counts move charge from anions to cations, so they compare only between sites with like neighbours, and to about 0.03 electron. A positive imbalance makes Vzz more positive, but uneven p orbitals, which aren't counted, often outweigh it.", "The gradient at Pt is what is left of large parts that cancel.", "The gradient at Au is less sure than the known error says. Those of linear gold(I) were 11 to 38% too small, and those of square-planar gold(III) up to 1.9 mm/s off, most of all where the measured one is near zero.", "At Hf, Zr, Pt, Al1 and Al2, a coarser mesh of k-points may change the gradient by up to a quarter, or by 0.04 × 10²¹ V/m² where it is small.", "Where the asymmetry is near 1, Vzz's sign and axis say little."]}, "run_times": {"this_property": ["r²SCAN single point with electric field gradients (9 atoms, 2,448 k-points): 2.9 min on 4 vCPUs (Intel Xeon).", "r²SCAN single point with electric field gradients on a coarser k-mesh as a check (9 atoms, 1,152 k-points): 1.8 min on 4 vCPUs (Intel Xeon).", "r²SCAN single point (9 atoms, 540 k-points): 54 s on 4 vCPUs (AMD EPYC).", "Together these used 22 vCPU-minutes."]}}